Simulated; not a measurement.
{"series": "AlCl3* + NiCl2* → AlCl4* + NiCl*, on the clean faces of conductors", "what_changes": "the face", "about": "These values are gathered from the members' own records, and the series may have further members that aren't given here. A pair of members is compared in the methods that have both. The methods disagree on it if two put it in opposite orders, each by more than any stated margin, and it's otherwise too close to tell if one is within that margin. Signs are counted likewise. A percentage is null where the mean size is within the margin. Agreement between methods doesn't show that they're right.", "quantities": [{"quantity": "the reaction's energy, in eV", "methods_and_checks": ["Plane-wave PAW DFT. rev-vdW-DF2 made the structures and vibrations, from starts that learned potentials proposed, and r²SCAN+rVV10, optB88-vdW and RPBE are single points on those structures. optB88-vdW is close kin to rev-vdW-DF2, so their agreement shows little, and RPBE has no dispersion, so it binds large fragments too weakly. A star marks what is adsorbed. Each fragment is alone in its cell on a clean face, where a film that grows is crowded and rough. Energies are electronic, with no zero-point energy unless they say so. Against 9 binding energies of H, O and small molecules on Ru, Rh and Ir, derived from measurements, the mean absolute error was 0.33 eV (29% of the mean size) in rev-vdW-DF2, 0.49 (43%) in r²SCAN+rVV10, 0.33 (29%) in optB88-vdW and 0.29 (25%) in RPBE. In rev-vdW-DF2, all of them were too strong. RPBE's error is mostly that of NH₃ and two alkanes, which it binds too weakly or not at all. In rev-vdW-DF2, 7 differences between them of over 0.2 eV (0.61 on average) were 25% off, and 100% had the right sign. So rev-vdW-DF2 missed our pass mark (0.2 eV and 25%, with differences under 50% off and 85% right in sign). Trends between faces are barely tested. No measured case had a halogen, a precursor or a large ligand, or was on Mo or a compound. In all 26 whole reactions that were checked against tabulated enthalpies (of metal halides, carbonyls and RuO₄), all four methods put the way from the gaseous precursor to the film too far uphill, by a mean 1.6 to 1.9 eV a molecule (47% to 57% of the mean size). Their spread doesn't show this error, and how it's shared among the steps is unknown."], "members": [{"member": "NiAl(100)", "rev-vdW-DF2": 0.25, "r²SCAN+rVV10": 0.36, "optB88-vdW": 0.25, "RPBE": 0.32}, {"member": "NiAl(110)", "rev-vdW-DF2": 0.55, "r²SCAN+rVV10": 0.67, "optB88-vdW": 0.44, "RPBE": 0.4}, {"member": "Ni₂Al₃(10-11)", "rev-vdW-DF2": 0.53, "r²SCAN+rVV10": 0.61, "optB88-vdW": 0.56, "RPBE": 0.66}], "agreement": {"margin": 0.05, "all methods but RPBE": {"on_each_member's_sign": {"agree": 3, "disagree": 0}, "on_each_pair's_order": {"agree": 2, "disagree": 1}}, "all methods": {"on_each_member's_sign": {"agree": 3, "disagree": 0}, "on_each_pair's_order": {"agree": 2, "disagree": 1}}, "r²SCAN+rVV10 against rev-vdW-DF2": {"on_each_member's_sign": {"agree": 3, "disagree": 0}, "on_each_pair's_order": {"agree": 2, "disagree": 0, "too_close_to_tell": 1}, "mean_difference": 0.103, "mean_absolute_difference_as_percent_of_the_mean_size": 23.3, "mean_absolute_difference_in_changes_between_members_as_percent_of_their_mean_size": 13.3}, "optB88-vdW against rev-vdW-DF2": {"on_each_member's_sign": {"agree": 3, "disagree": 0}, "on_each_pair's_order": {"agree": 2, "disagree": 0, "too_close_to_tell": 1}, "mean_difference": -0.0267, "mean_absolute_difference_as_percent_of_the_mean_size": 10.5, "mean_absolute_difference_in_changes_between_members_as_percent_of_their_mean_size": 46.7}, "RPBE against rev-vdW-DF2": {"on_each_member's_sign": {"agree": 3, "disagree": 0}, "on_each_pair's_order": {"agree": 2, "disagree": 0, "too_close_to_tell": 1}, "mean_difference": 0.0167, "mean_absolute_difference_as_percent_of_the_mean_size": 26.3, "mean_absolute_difference_in_changes_between_members_as_percent_of_their_mean_size": 93.3}}}, {"quantity": "the barrier, as the rise from the reactants to the highest of them, the top and the products, in eV", "methods_and_checks": ["Plane-wave PAW DFT. rev-vdW-DF2 made the structures and vibrations, from starts that learned potentials proposed, and r²SCAN+rVV10, optB88-vdW and RPBE are single points on those structures. optB88-vdW is close kin to rev-vdW-DF2, so their agreement shows little, and RPBE has no dispersion, so it binds large fragments too weakly. A star marks what is adsorbed. Each fragment is alone in its cell on a clean face, where a film that grows is crowded and rough. Energies are electronic, with no zero-point energy unless they say so. Against 15 barriers of small molecules on Ru, Rh, Ir and NiAl, derived from measurements (three are those of functionals that match molecular beams, one of them RPBE), the mean absolute error was 0.41 eV (46% of the mean size) in rev-vdW-DF2, 0.50 (55%) in r²SCAN+rVV10, 0.35 (39%) in optB88-vdW and 0.16 (18%) in RPBE. On average rev-vdW-DF2 put the 7 from the gas 0.56 eV (77%) too low, the 5 splittings on the surface 0.29 eV (31%) too low and the 3 recombinations 0.28 eV (22%) too high. In rev-vdW-DF2, 29 differences between them of over 0.2 eV (0.87 on average) were 58% off, and 86% had the right sign. So rev-vdW-DF2 missed our pass mark (0.2 eV and 25%, with differences under 50% off and 85% right in sign). RPBE met it. Trends between faces are barely tested. No measured case had a halogen, a precursor or a large ligand, or was on Mo or a silicide. In all 26 whole reactions that were checked against tabulated enthalpies (of metal halides, carbonyls and RuO₄), all four methods put the way from the gaseous precursor to the film too far uphill, by a mean 1.6 to 1.9 eV a molecule (47% to 57% of the mean size). Their spread doesn't show this error, and how it's shared among the steps is unknown."], "members": [{"member": "NiAl(100)", "rev-vdW-DF2": 0.77, "r²SCAN+rVV10": 0.85, "optB88-vdW": 0.78, "RPBE": 0.93}, {"member": "NiAl(110)", "note": "On the lowest proposed path DFT couldn't converge this step's saddle, so the barrier is only an estimate, which may be too high or too low. Further bonds part past its top. ", "rev-vdW-DF2": 0.55, "r²SCAN+rVV10": 0.67, "optB88-vdW": 0.44, "RPBE": 0.7}, {"member": "Ni₂Al₃(10-11)", "rev-vdW-DF2": 1.09, "r²SCAN+rVV10": 1.23, "optB88-vdW": 1.11, "RPBE": 1.33}], "agreement": {"margin": 0.05, "all methods but RPBE": {"on_each_member's_sign": {"agree": 3, "disagree": 0}, "on_each_pair's_order": {"agree": 3, "disagree": 0}}, "all methods": {"on_each_member's_sign": {"agree": 3, "disagree": 0}, "on_each_pair's_order": {"agree": 3, "disagree": 0}}, "r²SCAN+rVV10 against rev-vdW-DF2": {"on_each_member's_sign": {"agree": 3, "disagree": 0}, "on_each_pair's_order": {"agree": 3, "disagree": 0}, "mean_difference": 0.113, "mean_absolute_difference_as_percent_of_the_mean_size": 14.1, "mean_absolute_difference_in_changes_between_members_as_percent_of_their_mean_size": 11.1}, "optB88-vdW against rev-vdW-DF2": {"on_each_member's_sign": {"agree": 3, "disagree": 0}, "on_each_pair's_order": {"agree": 3, "disagree": 0}, "mean_difference": -0.0267, "mean_absolute_difference_as_percent_of_the_mean_size": 5.8, "mean_absolute_difference_in_changes_between_members_as_percent_of_their_mean_size": 24.1}, "RPBE against rev-vdW-DF2": {"on_each_member's_sign": {"agree": 3, "disagree": 0}, "on_each_pair's_order": {"agree": 3, "disagree": 0}, "mean_difference": 0.183, "mean_absolute_difference_as_percent_of_the_mean_size": 22.8, "mean_absolute_difference_in_changes_between_members_as_percent_of_their_mean_size": 16.7}}}]}